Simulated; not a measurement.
{"material": "amorphous Bi₆₉Al₂₁Si₁₀ oxide", "nominal_atomic_percent": {"Al": 8.24, "Bi": 27.06, "O": 60.78, "Si": 3.92}, "how_its_cells_were_made": "The learned potential PET-MAD-S 1.6 cooled 6 melts of about 99 atoms (starting temperature 3600 to 4100 K) at 79 to 89 K/ps, with its pressure corrected to DFT's, to 45% of their starting temperature, and then to 300 K in a few ps. VASP, in r²SCAN+rVV10 without spin, then relaxed each glass's atoms and volume at 0 K. Springs kept the hot anions from pairing. So fast a quench leaves more disorder than a real glass has, and the composition may really crystallise or unmix.", "cell": "Number 5 of 6. One cell's values scatter about the glass's.", "atoms_in_the_cell": {"Al": 9, "Bi": 27, "O": 60, "Si": 3}, "structure": {"method": "A learned potential's quench, last relaxed in r²SCAN+rVV10 by our DFT code.", "cubic_cell_side_angstrom": 11.587, "positions_angstrom": {"Al": [[6.22, 1.77, 7.49], [7.33, 4.35, 9.42], [8.98, 11.58, 6.8], [6.04, 4.33, 6.61], [3.06, 4.91, 7.12], [5.97, 1.97, 10.75], [5.57, 5.21, 0.04], [8.71, 8.55, 7.57], [11.15, 8.53, 1.38]], "Bi": [[0.61, 10.86, 6.94], [7.28, 7.76, 1.72], [9.17, 7.53, 10.58], [6.47, 7.57, 5.01], [5.58, 7.36, 8.87], [8.11, 1.88, 4.58], [5.41, 4.73, 3.38], [3.22, 2.54, 1.19], [9.99, 1.33, 9.39], [4.11, 10.68, 8.15], [0.6, 7.44, 9.37], [4.82, 10.77, 2.67], [7.96, 3.25, 1.23], [7.17, 10.6, 9.84], [2.54, 7.44, 1.75], [9.99, 5.84, 2.72], [9.15, 5.36, 6.28], [1.9, 2.36, 9.6], [1.56, 10.68, 10.64], [8.81, 11.23, 1.33], [1.28, 10.83, 3.19], [0.03, 2.79, 6.2], [9.62, 9.5, 4.44], [2.95, 8.39, 5.44], [11.31, 2.04, 1.54], [3.58, 1.88, 5.55], [1.82, 5.02, 4.0]], "O": [[6.31, 1.27, 9.21], [9.31, 0.05, 4.86], [6.24, 3.79, 10.74], [9.93, 7.86, 8.6], [1.97, 5.65, 5.96], [5.85, 8.44, 10.81], [2.61, 4.13, 11.05], [3.48, 9.53, 10.7], [10.33, 0.65, 0.27], [7.27, 8.85, 8.54], [4.58, 4.88, 1.44], [6.84, 3.52, 7.97], [1.5, 1.74, 0.07], [3.58, 3.79, 4.06], [10.63, 5.86, 10.52], [4.51, 5.93, 10.43], [8.13, 7.43, 6.35], [8.86, 11.16, 8.67], [7.24, 5.0, 5.54], [3.1, 9.91, 3.86], [10.57, 3.69, 0.45], [4.74, 5.41, 6.98], [1.31, 9.41, 8.97], [9.35, 9.83, 6.59], [11.41, 3.43, 9.5], [0.14, 7.1, 2.35], [1.16, 1.04, 5.85], [4.36, 8.77, 1.53], [2.79, 3.17, 6.98], [9.43, 7.64, 1.48], [9.22, 2.0, 2.46], [6.4, 3.0, 2.71], [11.15, 8.39, 11.14], [5.55, 10.71, 0.55], [0.67, 3.24, 4.22], [4.68, 0.84, 7.18], [7.78, 6.36, 3.18], [10.25, 6.24, 4.75], [4.33, 1.84, 11.26], [2.06, 6.78, 10.9], [8.6, 9.9, 11.27], [0.39, 9.85, 4.89], [7.52, 0.94, 6.62], [3.27, 0.46, 2.19], [3.4, 7.07, 3.72], [9.54, 3.25, 5.34], [5.58, 2.77, 5.93], [7.18, 6.06, 9.11], [10.48, 10.04, 2.18], [2.54, 5.41, 8.73], [7.33, 1.5, 0.22], [8.9, 3.94, 10.02], [2.85, 0.24, 9.35], [2.69, 10.47, 6.66], [7.36, 9.18, 3.94], [1.33, 9.25, 1.66], [4.92, 8.68, 6.15], [7.03, 6.02, 0.51], [0.37, 0.63, 9.28], [10.29, 1.16, 7.2]], "Si": [[4.77, 9.37, 0.03], [10.44, 4.26, 10.49], [2.9, 5.52, 10.3]]}}, "density": {"method": "The volume that VASP's r²SCAN+rVV10 gave after the learned potential's quench.", "known_error": "It was 4% from the measured density (root mean square) in 45 oxide glasses and dense films.", "g_per_cm3": 7.4}, "thermal_conductivity": {"method": "Calculated by the harmonic theory of Allen and Feldman, in r²SCAN+rVV10 without spin, by our plane-wave PAW DFT code. That relaxed the cell's atoms again at its volume, to 0.003 eV/Å, and found its force constants by perturbation theory, at 500 eV and Γ. They were interpolated to 4×4×4 wavevectors, with the long-ranged forces of the Born charges. A mode's diffusivity sums its couplings to the others by the heat flux, and we gave that sum's delta function a Gaussian's standard deviation of 0.95 meV, which is four spacings of the lower half of the modes. The modes have Bose–Einstein statistics, and the structure is frozen at every temperature. Anharmonicity, the long free paths of sound waves, any electrons' heat and a film's interfaces are left out.", "known_error": "It usually reads low, and it failed its check on films. For about 55 bulk oxide glasses at room temperature, it gave a median 0.8 of the measured value, and 0.65 to 1.1 for eight in ten. About a quarter of those were measured as diffusivities, which we multiplied by our own heat capacities. For 19 oxide and nitride films the median was 0.8 too, but that range was 0.5 to 1.6, and it predicted the changes between one laboratory's films no better than assuming none. In–Zn and In–Ga–Zn oxides read 0.45 to 0.75, and no oxide of Hf or Zr could be checked. Other temperatures are nearly unchecked, and the cold values can be much lower still, as Si₃N₄'s was at 100 K.", "cautions": ["Some of these results are doubtful; see the notes after them."], "at_300_k_w_per_m_k": 0.506, "along_x_y_and_z_at_300_k_w_per_m_k": [0.53, 0.5, 0.487], "by_temperature_w_per_m_k": {"100 K": 0.287, "150 K": 0.373, "200 K": 0.434, "250 K": 0.476, "300 K": 0.506, "400 K": 0.542, "500 K": 0.561, "600 K": 0.573}, "notes_on_the_results": {"cautions": ["In this cell, some interpolated modes away from Γ are imaginary, and are left out."]}}, "dielectric_response": {"method": "Perturbation theory in r²SCAN+rVV10 by our DFT code, on a shifted 2×2×2 mesh, with the ions' part from the harmonic modes at Γ. One soft mode can dominate that part in a cell.", "known_error": "These weren't themselves checked against measurements. In 356 oxide cells both constants were a median 2% above those of a method in VASP, whose static constant erred by about 25% against measured oxides. That one was 1.6 to 1.8 times too high for five of nine films with much La or Zr, and only 0.4 to 0.6 of the four highest measured constants, those of Nb₂O₅, SrTa₂O₆, LaLuO₃ and a bismuth borate.", "electronic_dielectric_constant": 4.6, "static_dielectric_constant": 20.4, "mean_born_charges_e": {"Al": 2.96, "Bi": 3.86, "O": -2.36, "Si": 3.53}}, "run_times": ["r²SCAN+rVV10 relaxation, perturbation theory with a field and Allen–Feldman sums in our DFT code (99 atoms): 764 s on 16 vCPUs (AMD EPYC)."]}